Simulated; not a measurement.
{"formula": "CsTaB2O6", "space_group": "Pmn2_1", "property": "surface energy and band edges", "of": {"face": "(1 0 0)", "termination": "O, with O at 0.12 Å and B at 0.22 Å beneath it as cut"}, "method": {"name": "r²SCAN on a slab, with HSE06 for the band edges that are marked so", "program": "dft", "known_error": "In our tests on ten faces, ionisation energies were on average 0.4 eV off in HSE06 and 0.8 in r²SCAN, and up to 1.1 and 1.7 too low (MgO), and seven faces' affinities 0.3 and 0.4 eV off on average, and up to 0.9 and 1.2; the surface energy is untested."}, "notes": ["The band edges are the crystal's own, and leave out the face's states in the gap.", "The cut breaks 10.4 Cs–O (3.13 to 3.21 Å) and 5.2 B–O (1.35 Å) bonds per nm², for the two new faces together.", "The slab is bare and stoichiometric. A learned potential (PET-OMat) chose its cut and starting positions, from which r²SCAN relaxed it, with its middle held. A reconstruction may have been missed.", "The values leave out spin–orbit coupling.", "The remaining notes are on the crystal's structure and ground state.", "In a wide-gap oxide of Ti, V, Nb, Ta, Mo or W, the gap in r²SCAN is typically 0 to 15% below the measured edge of absorption, by our tests."], "caution": "Some of these results are doubtful; see the notes after them.", "structure": {"cell": {"a": 7.606, "b": 3.91, "c": 9.834}, "sites": [["Cs", "2a", 0, -0.0164, 0], ["Ta", "2a", 0, 0.5592, 0.3852], ["B", "4b", 0.1626, 0.4938, 0.6741], ["O", "2a", 0, 0.0382, 0.3827], ["O", "2a", 0, 0.4806, 0.7402], ["O", "4b", 0.1756, 0.5334, 0.5378], ["O", "4b", 0.1914, 0.5368, 0.2517]], "relaxed_in": "r²SCAN", "starting_structure": "a measured one from the Crystallography Open Database", "slab": {"atoms": 60, "thickness_A": 22.8, "surface_cell": {"a": 3.91, "b": 9.83, "gamma": 90.0}}}, "values": {"surface_energy_J_per_m2": 1.21, "ionisation_energy_eV": 8.01, "electron_affinity_eV": 4.05, "ionisation_energy_hse06_eV": 8.8, "electron_affinity_hse06_eV": 3.83, "gap_at_face_eV": 3.03, "filled_surface_states_above_valence_top_eV": 0.93, "tensile_surface_stress_averaged_over_directions_N_per_m": -0.3, "outer_atoms_move_out_from_slab_middle_A": {"O": -0.1}}, "ground_state": {"method": "r²SCAN", "program": "dft", "energy_above_hull_meV_per_atom": 0, "magnetic_order": "none"}, "notes_on_the_results": {"notes": ["Relaxing forms new B–O bonds of 1.46 Å in place of severed ones.", "It moves B atoms by up to 1.4 Å, so the values are of a face that has rearranged, and may no longer end as it was cut.", "The surface stress isn't converged with thickness: a thinner slab gives -0.1 N/m."]}, "run_times": {"this_property": ["The learned potential PET-OMat, first guess at the structure, which DFT may not use (20 atoms): 8 s on 4 vCPUs (Intel Xeon).", "The learned potential PET-OMat, screening and relaxations of candidate slabs, 3 runs (at most 128 atoms): from 6.4 min (1 face) to 16 min (13 faces) on 16 vCPUs (AMD EPYC), summing to 29 min.", "r²SCAN relaxation in a fixed cell (60 atoms, 6 k-points, cell with vacuum, 9 steps): 62 s on 16 vCPUs (AMD EPYC).", "r²SCAN single point, 2 runs: 23 s (20 atoms, 63 k-points) and 81 s (60 atoms, 9 k-points, cell with vacuum) on 4 vCPUs (Intel Xeon).", "r²SCAN relaxation in a fixed cell, 7 runs (cell with vacuum): from 34 s (40 atoms, 10 k-points, 7 steps) to 87 s (100 atoms, 4 k-points, 11 steps) on 16 vCPUs (AMD EPYC), summing to 7.0 min.", "r²SCAN single point, 9 runs (cell with vacuum): from 15 s (40 atoms, 18 k-points) to 42 s (100 atoms, 9 k-points) on 16 vCPUs (AMD EPYC), summing to 4.0 min.", "r²SCAN single point, 4 runs: from 17 s (20 atoms, 72 k-points) to 39 s (60 atoms, 4 k-points, cell with vacuum) on 4 vCPUs (AMD EPYC), summing to 1.8 min.", "r²SCAN single point with band energies, 4 runs (cell with vacuum): from 58 s (60 atoms, 18 k-points, bands at 21 k-points) to 97 s (100 atoms, 9 k-points, bands at 14 k-points) on 16 vCPUs (AMD EPYC), summing to 5.5 min.", "r²SCAN single point with band energies, 2 runs (20 atoms, bands at 1 k-point): 11 s (20 k-points) and 13 s (32 k-points) on 4 vCPUs (AMD EPYC).", "HSE06 single point with band energies (20 atoms, 20 k-points, bands at 3 k-points): 13 s on 16 vCPUs (AMD EPYC 9R45).", "HSE06 single point, 4 runs (cell with vacuum): from 70 s (40 atoms, 8 k-points) to 79 s (60 atoms, 4 k-points) on 16 vCPUs (AMD EPYC), summing to 5.0 min.", "Together these used 14 vCPU-hours.", "These runs were for 4 cuts of its faces together."]}}